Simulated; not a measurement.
{"formula": "Al4SiO8", "space_group": "C2/m", "property": "large polarons", "method": {"name": "r²SCAN, by Fröhlich's model and Feynman's solution of it, from the band masses, the Born charges and the vibrations at Γ", "program": "dft", "known_error": "In our tests on six simple semiconductors and halides, the electrons' coupling lay within 20% of the value that follows from measurements in five (listed by Devreese, arXiv:cond-mat/0004497) and was half of it in CuCl (whose measured phonon we took from memory), and holes, edges of d or f bands and compounds of Pb, Bi or Po weren't tested."}, "notes": ["Masses are in electron masses, at the polar phonons' energy from each band edge, and α is the Fröhlich coupling. The model leaves out short-range forces, which can trap a carrier whatever its α.", "Here k is in the reciprocal vectors of the cell that is given.", "The remaining notes are on the crystal's structure and ground state.", "The gap in r²SCAN is typically 20 to 30% too narrow, by our tests."], "structure": {"cell": {"a": 11.779, "b": 2.854, "c": 9.036, "beta": 125.56}, "sites": [["Al", "4i", 0.2415, 0, 0.6399], ["Al", "4i", 0.4611, 0, 0.2804], ["Si", "2a", 0, 0, 0], ["O", "4i", 0.1116, 0, 0.6974], ["O", "4i", 0.1577, 0, 0.2116], ["O", "4i", 0.3558, 0, 0.5391], ["O", "4i", 0.4427, 0, 0.0728]], "relaxed_in": "r²SCAN", "starting_structure": "a calculated one from the Open Quantum Materials Database"}, "values": {"electron_frohlich_coupling": 1.71, "electron_polaron_binding_meV": 176, "electron_polaron_mass_m_e": 0.58, "hole_frohlich_coupling": 6.53, "hole_polaron_binding_meV": null, "hole_polaron_mass_m_e": null, "mean_longitudinal_polar_phonon_meV": 101}, "ground_state": {"method": "r²SCAN", "program": "dft", "energy_above_hull_meV_per_atom": 61, "magnetic_order": "none"}, "notes_on_the_results": {"notes": ["ε∞ is 2.91 and ε₀ is 8.41, and 1/ε∞ − 1/ε₀, as a mean over directions, is 0.224. The longitudinal polar modes that screen most lie between 67 and 122 meV.", "Electrons, at Γ: the conductivity mass is 0.42, and α uses ⟨√m⟩² = 0.42. Summed over the polar modes, α is 1.71, and with a mean phonon of 101 meV the length √(ħ/2mω) is 9.5 Å. The polaron is bound by 176 meV, and its mass is 0.58.", "Holes, at the zone-boundary point k = (1, 0, −0.5): the conductivity mass is 5.7, and α uses ⟨√m⟩² = 6.2. Summed over the polar modes, α is 6.53, and with a mean phonon of 101 meV the length √(ħ/2mω) is 2.5 Å. The polaron is bound by 750 meV, and its mass is 81. By direction and band, the masses run from about 3.9 to 14 or more, so one mass stands for them only roughly. The polaron's binding and mass count as no value, since so strongly coupled a carrier may well trap itself and hop, which a large polaron's model doesn't describe."]}, "run_times": {"this_property": ["r²SCAN DFPT Γ-point phonons, permittivity and Born charges with their ground state (13 atoms, 80 k-points, further k-points of its own for the field's response): 16 s on 16 vCPUs (AMD EPYC).", "r²SCAN single point with band energies, 2 runs (13 atoms, 80 k-points, bands at 105 k-points): 12 s each on 4 vCPUs (AMD EPYC).", "Together these used 5.9 vCPU-minutes."]}}